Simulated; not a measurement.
{"formula": "RbAuI2", "space_group": "R-3m", "property": "effective masses", "method": {"name": "r²SCAN+rVV10 without spin–orbit coupling or phonons, as the bare bands' conductivity masses, averaged over each edge's carriers at 300 K", "program": "The DFT code and BoltzTraP2 26.3.1", "known_error": "In our tests against HSE06 with spin–orbit coupling, r²SCAN's mean masses were 8% off for the electrons of 12 semiconductors and 13% off for the holes of nine, which were mostly too light."}, "notes": ["A carrier's mass is the harmonic mean over directions.", "The distance to the next band is the least at one k-point, among the states within 0.1 eV of the edge.", "Spin–orbit coupling on its heavy atoms can change the masses markedly.", "Spin–orbit coupling splits a degenerate valence top, and can make the holes' density-of-states mass lighter.", "Coordinates of k are in the reciprocal axes of the conventional cell.", "The remaining notes are on the crystal's structure and ground state.", "In our tests on compounds of Rh, Ir, Pd, Pt or Au with oxygen or a halogen, the gap in r²SCAN+rVV10 was typically 30 to 50% narrower than HSE06's, which may itself be too wide.", "With spin–orbit coupling a gap in r²SCAN+rVV10 is usually too narrow, so it needn't be nearer the real one than the gap without."], "structure": {"cell": {"a": 5.75, "c": 24.418}, "sites": [["Rb", "3a", 0, 0, 0], ["Au", "3b", 0, 0, 0.5], ["I", "6c", 0, 0, 0.3955]], "relaxed_in": "r²SCAN+rVV10", "starting_structure": "a calculated one from the Alexandria database"}, "values": {"electron_mass_mₑ": 0.55, "electron_masses_by_direction_mₑ": {"in the ab plane": 0.78, "along c": 0.35}, "electron_density_of_states_mass_mₑ": 0.58, "effective_density_of_conduction_states_at_300_K_per_cm3": 1.1e+19, "conduction_bottom_at": "Γ", "distance_to_the_next_conduction_band_eV": 2.02, "hole_mass_mₑ": 1.9, "hole_masses_by_direction_mₑ": {"in the ab plane": 4.4, "along c": 0.88}, "hole_density_of_states_mass_mₑ": 3.8, "effective_density_of_valence_states_at_300_K_per_cm3": 1.9e+20, "valence_top_at": "zone-boundary point k = (0, 0, 1.5)", "distance_to_the_next_valence_band_eV": 0.0}, "ground_state": {"method": "r²SCAN+rVV10", "program": "dft", "energy_above_hull_meV_per_atom": 169, "magnetic_order": "none"}, "notes_on_the_results": {"notes": ["Two bands meet at the valence top, to within 5 meV.", "The remaining notes are on the crystal's structure and ground state.", "Another structure of this formula, one from our own calculations in space group I4/mcm, lies 127 meV per atom below the crystal."]}, "run_times": {"this_property": ["r²SCAN+rVV10 single point with band energies, 3 runs (4 atoms, 49 k-points): from 9 s (bands at 28 k-points) to 30 s (bands at 165 k-points) on 4 vCPUs (Intel Xeon), summing to 53 s.", "r²SCAN+rVV10 single point with band energies, 3 runs (4 atoms, 49 k-points): from 6 s (bands at 257 k-points) to 10 s (bands at 320 k-points) on 16 vCPUs (Intel Xeon), summing to 25 s.", "BoltzTraP2, band interpolation and Boltzmann transport (4 atoms, 3 bands, 484 irreducible k-points): 9 s on 4 vCPUs (AMD EPYC).", "Together these used 11 vCPU-minutes."]}}